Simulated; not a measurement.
{"formula": "ZnGa2Se4", "space_group": "P-42m", "property": "point defect", "of": {"defect": "Se vacancy"}, "method": {"name": "DD-RSH-CAM supercell at one k-point, with the atoms held where r²SCAN left them after a search in PBEsol, and corrected for its size", "program": "VASP 6.6.1, with our DFT code for the band gap and the permittivities, and pydefect 0.10.1 for the correction", "known_error": "Seven anion vacancies' levels were 0.2 eV from measured ones on average."}, "notes": ["Charges from +2 to −2 were calculated, in a supercell of 56 atoms whose images lie 11.3 Å apart. There, at one mean-value k-point, away from Γ, VASP relaxed 14 defect structures with PBEsol, and then, with r²SCAN, the best at each charge that the defect held. A relaxation stops, often at its first step in the second functional, once it is predicted to gain under 4 meV more in the first or 8 meV in the second, and that gain is counted. One that runs out of steps may have up to 50 meV left. The size correction (after Kumagai and Oba) uses a static permittivity of 9.9 to 10.2 by axis.", "Only the nearest neighbours are listed, so longer bonds may be left out.", "The remaining notes are on the crystal's structure and ground state.", "The gap in r²SCAN is typically 20 to 30% too narrow, by our tests."], "caution": "Some of these results are doubtful; see the notes after them.", "values": {"host_band_gap_eV": 2.6, "stable_charges": [2, 0, -2], "transition_levels": [{"charges": "+2/0", "above_valence_band_eV": 1.27, "below_conduction_band_eV": 1.33}, {"charges": "0/-2", "above_valence_band_eV": 2.41, "below_conduction_band_eV": 0.19}]}, "structure": {"cell": {"a": 5.463, "c": 5.635}, "sites": [["Zn", "1a", 0, 0, 0], ["Ga", "2f", 0.5, 0, 0.5], ["Se", "4n", 0.2659, 0.2659, 0.2394]], "relaxed_in": "r²SCAN", "starting_structure": "a calculated one from the Alexandria database"}, "ground_state": {"method": "r²SCAN", "program": "our DFT code", "energy_above_hull_meV_per_atom": 9, "magnetic_order": "none"}, "notes_on_the_results": {"notes": ["VASP then ran DD-RSH-CAM on five of the defect's structures and on the perfect cell, with the atoms held. Those are the states that were stable in r²SCAN or might become so, and the hybrid hasn't tested any other charge. The valence-band top is the perfect cell's highest level, moved by r²SCAN's step from its k-point to the true top, and the gap of 2.6 eV is DD-RSH-CAM's by our DFT code. DD-RSH-CAM's share of exact exchange falls from 100% at short range to 15% at long range, which is the inverse of the crystal's electronic permittivity, and is half way between at 0.4 Å.", "As the Fermi level rises through the gap, the defect's charge goes from +2 to 0, then −2. (+2/0) lies 1.27 eV above the valence-band top and 1.33 eV below the conduction-band bottom. It takes more than one electron at once (negative U), and there the charge +1 lies 0.35 eV higher. (0/−2) lies 2.41 eV above the valence-band top and 0.19 eV below the conduction-band bottom. It takes more than one electron at once (negative U), and there the charge −1 lies 0.15 eV higher.", "Counting from the valence-band top, the study from r²SCAN's energies, in HSE06's gap of 2.2 eV, has (+2/0) at 0.87 eV; (0/−2) at 1.94 eV. That puts (+2/0) 1.30 eV and (0/−2) 0.23 eV below HSE06's conduction-band bottom.", "At a charge of +2, its 2 nearest Ga (at first 2.43 Å away) move about 0.65 Å outwards, and its nearest Zn (at first 2.46 Å away) moves about 0.6 Å outwards. At a charge of 0, its 2 nearest Ga (at first 2.43 Å away) move about 0.4 Å inwards, and its nearest Zn (at first 2.46 Å away) moves about 0.55 Å outwards. At a charge of −2, one Zn atom nearby moves 1.7 Å towards the site, and then has 2 Ga at 2.40 Å and 1 Se at 2.49 Å.", "That near the conduction-band bottom, and at so high a charge, (0/−2) may not lie in the gap at all, given the error of the correction for the cell's size.", "The remaining notes are on the crystal's structure and ground state.", "The crystal lies 9 meV per atom above another structure of this formula, one from the Materials Project in space group I-4."]}, "run_times": {"this_property": ["Our DFT code, r²SCAN DFPT permittivity and Born charges with their ground state (7 atoms, 5×5×5 k-mesh, further k-points of its own for the field's response): 19 s on 16 vCPUs (AMD EPYC).", "Our DFT code, RPA@r²SCAN dielectric matrix at one q-point with its ground state (7 atoms, 2 k-points, 702 empty bands, 150 eV screening cutoff): 9 s on 16 vCPUs (Intel Xeon).", "Our DFT code, DD-RSH-CAM single point (7 atoms, 54 k-points): 13 s on 16 vCPUs (AMD EPYC).", "Our DFT code, DD-RSH-CAM's screened stand-in single point with band energies, 2 runs (7 atoms, 54 k-points, bands at 1 k-point): 44 to 45 s each on 16 vCPUs (Intel Xeon).", "Our DFT code, r²SCAN single point (7 atoms, 54 k-points): 7 s on 4 vCPUs (Intel Xeon).", "Our DFT code, HSE06 single point with band energies, 2 runs (7 atoms, 54 k-points, bands at 1 k-point): 20 to 42 s each on 16 vCPUs.", "Our DFT code, r²SCAN single point with band energies (7 atoms, 108 k-points, bands at 4 k-points): 8 s on 4 vCPUs (Intel Xeon).", "Our DFT code, r²SCAN DFPT Γ-point phonons, permittivity and Born charges with their ground state (7 atoms, 5×5×5 k-mesh, further k-points of its own for the field's response): 29 s on 16 vCPUs (AMD EPYC).", "pydefect, finite-size charge corrections, 18 runs: 2 to 3 s each on 4 vCPUs (AMD EPYC), summing to 46 s.", "Its runs, timed or not, include those on the perfect crystal, and the semilocal search for the defect's structures."]}}